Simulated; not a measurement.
{"formula": "Mg8In", "space_group": "I4/mmm", "property": "orbital make-up of the electronic states", "method": {"name": "r²SCAN, with Löwdin's projections of the states", "program": "our DFT code", "known_error": "In our tests on 61 crystals, our DFT code and VASP agreed within 0.05 eV on a centre and 1 point on a share nine times in ten, but another choice of orbitals often changes a share by 10 to 60% of itself, and typically moves a centre by 0.1 eV, or by 0.3 for an early metal's d and 0.7 for a metal's p."}, "notes": ["Our DFT code projects the states on free atoms' orbitals, made orthogonal by Löwdin's method, and our own script averages over energy, so counts and shares are approximate.", "A shell's centre is the mean energy of the middle 80% of its filled states, over all its element's atoms, and its marks are the means around their 10% and 90% points. Its count includes its share of the bonds, so a formally empty shell has one too.", "Energies are from the Fermi level, and states are counted down to −17 eV. A shell may have gaps between its marks, so its centre is a mean and needn't be a level. Weight in a distant band can pull a mark far out, and the centre too.", "Densities of states are of both spins, and are converged to about 5%, except beside narrow peaks and in dips. Those at the Fermi level are averaged over about 0.1 eV, so beside a steep edge they take in its tail.", "These states are calculated without spin–orbit coupling, which would split In 5p."], "caution": "Some of these results are doubtful; see the notes after them.", "structure": {"cell": {"a": 9.488, "c": 4.496}, "sites": [["Mg", "8h", 0.3346, 0.3346, 0], ["Mg", "8i", 0.3318, 0, 0], ["In", "2a", 0, 0, 0]], "relaxed_in": "r²SCAN", "starting_structure": "a calculated one from the Alexandria database"}, "values": {"filled_shells": {"In 5s": {"electrons_per_atom": 1.7, "centre_eV": -5.65, "lower_mark_eV": -7.6, "upper_mark_eV": -2.1}, "In 5p": {"electrons_per_atom": 3.8, "centre_eV": -2.52, "lower_mark_eV": -5.1, "upper_mark_eV": -0.5}}, "states_at_the_fermi_level_per_eV_per_atom": 0.36, "mean_states_per_eV_per_atom_in_ranges_from_the_fermi_level": {"−1.5 to 0 eV": 0.39, "−0.3 to 0 eV": 0.38, "0 to 0.3 eV": 0.34, "0 to 1.5 eV": 0.41}, "shares_at_the_fermi_level_percent": {"In 5p": 14, "In 5s": 1, "the rest": 85}, "states_at_the_fermi_level_per_eV_per_atom_of_its_element": {"In 5s": 0.043, "In 5p": 0.45}}, "ground_state": {"method": "r²SCAN", "program": "our DFT code", "energy_above_hull_meV_per_atom": 10, "magnetic_order": "none"}, "notes_on_the_results": {"notes": ["Within 1.5 eV of the Fermi level the density of states, per eV and atom and averaged over about 0.1 eV, is highest (0.48) at +1.30 eV. Within 1.5 eV of the Fermi level it is lowest (0.33) at +0.20 eV.", "The rest of the states lies in shells that aren't named, such as most elements' outer s, or in no orbital, as between the atoms. At the Fermi level it is so large that the named shells are a poor description. Most metals' empty p shells aren't projected on, so their neighbours' counts and shares take in part of that weight."]}, "run_times": {"this_property": ["Our DFT code, r²SCAN single point with density of states (9 atoms, 9×9×9 k-mesh, 16×16×16 k-mesh for the density of states): 25 s on 16 vCPUs (AMD EPYC)."]}}